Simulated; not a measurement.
{"formula": "La2Co2Ga2C", "space_group": "C2/m", "property": "magnetic ordering temperature, exchange couplings and magnons", "method": {"name": "r²SCAN linear response, with a classical Monte Carlo", "program": "The DFT code and UppASD 6.0.2"}, "notes": ["The spins are turned slightly, with all the electrons free to relax, and the energy is mapped on E = −Σ J e·e over pairs of unit vectors, so a positive J favours parallel spins.", "The model leaves out anisotropy, which can hold a collinear order against a small gain.", "The Curie–Weiss temperature is much rougher than an ordering temperature, and can have the wrong sign where couplings compete.", "A coupling's neighbours are the number of such pairs that an atom of its first site has, on average.", "The remaining notes are on the crystal's structure and ground state.", "r²SCAN puts the magnetic metals Cr, Fe and Co too low in energy beside many of their compounds, so one that has been made can seem unstable, most of all where that element is among its competing phases.", "r²SCAN can give a metal moments that are too large, or that the real one lacks, and can choose the wrong order."], "caution": "Some of these results are doubtful; see the notes after them.", "structure": {"cell": {"a": 11.292, "b": 4.154, "c": 7.258, "beta": 129.52}, "sites": [["La", "4i", 0.4478, 0, 0.7062], ["Co", "4i", 0.1854, 0, 0.0859], ["Ga", "4i", 0.1817, 0, 0.7494], ["C", "2a", 0, 0, 0]], "relaxed_in": "r²SCAN", "starting_structure": "a calculated one from the Alexandria database"}, "values": {"neel_temperature_K": null, "mean_field_temperature_K": null, "curie_weiss_temperature_K": -191, "model_keeps_the_order": false, "magnon_bandwidth_meV": null, "mean_spins_with_what_they_induce_μB": {"Co": 0.77}, "chief_couplings": [{"pair": "Co–Co", "distance_Å": 3.21, "neighbours": 1, "spins": "parallel", "J_meV": 12.2}, {"pair": "Co–Co", "distance_Å": 3.21, "neighbours": 1, "spins": "opposed", "J_meV": -8.1}, {"pair": "Co–Co", "distance_Å": 3.53, "neighbours": 1, "spins": "opposed", "J_meV": -51.1}, {"pair": "Co–Co", "distance_Å": 4.15, "neighbours": 2, "spins": "opposed", "J_meV": -5.5}, {"pair": "Co–Co", "distance_Å": 5.45, "neighbours": 1, "spins": "parallel", "J_meV": 2.6}, {"pair": "Co–Co", "distance_Å": 5.45, "neighbours": 1, "spins": "parallel", "J_meV": 1.8}, {"pair": "Co–Co", "distance_Å": 6.02, "neighbours": 2, "spins": "opposed", "J_meV": -1.4}, {"pair": "Co–Co", "distance_Å": 6.02, "neighbours": 2, "spins": "parallel", "J_meV": 0.3}, {"pair": "Co–Co", "distance_Å": 6.06, "neighbours": 2, "spins": "parallel", "J_meV": -0.9}, {"pair": "Co–Co", "distance_Å": 6.06, "neighbours": 2, "spins": "opposed", "J_meV": -0.3}]}, "ground_state": {"method": "r²SCAN", "program": "dft", "energy_above_hull_meV_per_atom": 14, "magnetic_order": "antiferromagnetic"}, "notes_on_the_results": {"notes": ["The state that began with all its spins parallel has lost its moments, and lies 25 meV per spin above this order in r²SCAN, which is far less than parallel spins do in the model. So its spins don't follow the model, and none of these values can be relied on.", "In this calculation it is a metal.", "All of one atom's couplings add up to: Co +95.3 meV. In such a sum each counts as positive where it favours this order. The model fades them out between 12 and 24 Å, and each sum is of the faded ones, though the chief couplings are given whole. Pairs that the crystal's symmetry relates have different couplings in this order, which no Heisenberg model on a rigid lattice would give. One cause may be that the order strains the cell, so that the pairs' lengths differ from those listed by up to 0.07 Å. The couplings are therefore averaged for all but the magnons, and then add up to: Co +66.7 meV. In the model, parallel spins lie 58 meV per spin above this order, with the structure held.", "Cooled in UppASD, the model ends in a spiral or canted state, 1.7 meV per spin below this order. That gain is 4.9% of the cooled state's energy. In that state the Co–Co pairs at 6.06 Å that are opposed in this order have a mean cosine of +0.96, and the Co–Co pairs at 7.04 Å that are parallel in this order have a mean cosine of −0.64.", "In a classical Monte Carlo (UppASD) the cooled state orders at 58 K, against 271 K in mean field. Since that state isn't the collinear order that was calculated, neither of its temperatures is given as a value. Couplings from small turns may not hold so far from the calculated order, so they suggest only that turning some spins would lower it. Moments this small change their size as they turn, which the model leaves out, so the temperatures may be wrong by a factor of two or more.", "The response is on a k-mesh of 360 points, with a smearing of 0.1 eV.", "A metal's distant couplings converge slowly. In our test on 142 metals of up to 16 atoms, by the force theorem, a k-mesh 1.5 times as fine, with the couplings faded out by 36 Å, changed the mean-field temperature by a median 1%. It changed those stiffnesses and magnon speeds that we would give as values by a median 3%, and one in ten by over 14%, and it reversed the order's stability against small turns in 9 of the metals.", "The remaining notes are on the crystal's structure and ground state.", "In its magnetic order, a distortion strains the crystal by up to 0.8% and shifts atoms by up to 0.03 Å, which is averaged out in the structure that is given."]}, "run_times": {"this_property": ["r²SCAN single point (14 atoms, 72 k-points, spin-polarised, light settings): 15 s on 16 vCPUs (AMD EPYC).", "r²SCAN single point with exchange couplings (14 atoms, 360 k-points, spin-polarised): 13 min on 16 vCPUs (Intel Xeon).", "UppASD, classical Heisenberg Monte Carlo temperature scan with the model's ground state and spin waves (4 spins and 1,784 couplings per cell, supercells of some thousands of spins): 12 min on 2 vCPUs (AMD EPYC).", "Together these used 3.8 vCPU-hours."]}}